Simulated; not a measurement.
{"formula": "NaCaB5O6(OH)6·5H2O", "space_group": "P-1", "property": "the elastic constants, and the bulk, shear and Young's moduli", "method": {"name": "small strains, starting from the crystal as relaxed in r²SCAN", "program": "VASP 6.6.1", "run_in": "r²SCAN", "as_run": ["VASP strained the relaxed crystal, in r²SCAN."], "in_general": "The cell is strained slightly along each independent direction, its atoms are relaxed, and the elastic constants are read from the stresses, in the ground state's own method and magnetic order. The moduli are Hill's means for a dense polycrystal at 0 K. They say how a perfect crystal gives at first, and nothing of when it yields or breaks. Our DFT code, VASP or ABINIT gives the forces and stresses, and our own scripts fit the constants to them. Outside our DFT code they also relax the atoms, and they correct VASP's stress for its cutoff."}, "notes": ["VASP strained the relaxed crystal, in r²SCAN."], "structure": {"cell": {"a": 6.608, "b": 8.74, "c": 12.751, "alpha": 105.26, "beta": 90.34, "gamma": 108.94}, "sites": [["Na", "2i", 0.2461, 0.4745, 0.0012], ["Ca", "2i", 0.3033, 0.1419, 0.5265], ["H", "2i", 0.0291, 0.7868, 0.5524], ["H", "2i", 0.0921, 0.5808, 0.842], ["H", "2i", 0.0689, 0.0817, 0.7092], ["H", "2i", 0.098, 0.0995, 0.9193], ["H", "2i", 0.1251, 0.1459, 0.1098], ["H", "2i", 0.1155, 0.3973, 0.3232], ["H", "2i", 0.1323, 0.8214, 0.817], ["H", "2i", 0.1871, 0.4322, 0.6317], ["H", "2i", 0.298, 0.073, 0.7299], ["H", "2i", 0.3359, 0.1888, 0.9724], ["H", "2i", 0.2874, 0.5789, 0.4778], ["H", "2i", 0.3236, 0.8022, 0.0905], ["H", "2i", 0.3288, 0.7957, 0.9642], ["H", "2i", 0.4324, 0.5338, 0.6434], ["H", "2i", 0.3955, 0.3613, 0.8033], ["H", "2i", 0.4941, 0.4453, 0.1788], ["B", "2i", 0.1011, 0.6511, 0.2274], ["B", "2i", 0.2183, 0.7644, 0.4266], ["B", "2i", 0.2124, 0.1896, 0.2751], ["B", "2i", 0.3322, 0.9499, 0.2992], ["B", "2i", 0.4271, 0.8234, 0.7707], ["O", "2i", 0.0029, 0.4811, 0.8632], ["O", "2i", 0.0609, 0.1127, 0.1731], ["O", "2i", 0.0727, 0.8408, 0.494], ["O", "2i", 0.0903, 0.627, 0.3292], ["O", "2i", 0.1514, 0.3175, 0.3531], ["O", "2i", 0.1879, 0.1892, 0.9811], ["O", "2i", 0.2093, 0.8005, 0.2089], ["O", "2i", 0.2102, 0.0645, 0.3312], ["O", "2i", 0.2225, 0.1452, 0.712], ["O", "2i", 0.2407, 0.7617, 0.8173], ["O", "2i", 0.3224, 0.4299, 0.6024], ["O", "2i", 0.3348, 0.6999, 0.4918], ["O", "2i", 0.3795, 0.8985, 0.3934], ["O", "2i", 0.3917, 0.77, 0.0235], ["O", "2i", 0.4326, 0.2638, 0.2409], ["O", "2i", 0.465, 0.9682, 0.7422], ["O", "2i", 0.4828, 0.4652, 0.8568]], "relaxed_in": "r²SCAN", "starting_structure": "a measured one from the Crystallography Open Database"}, "values": {"bulk_modulus_in_GPa": 38, "shear_modulus_in_GPa": 19, "Young's_modulus_in_GPa": 49}, "notes_on_the_results": {"notes": ["Elastic constants in GPa (atoms relaxed under strains of about 1%, x along a and y in the plane of a and b): C₁₁ = 81.8, C₁₂ = 17.7, C₁₃ = 20.0, C₂₂ = 82.1, C₂₃ = 24.3, C₃₃ = 66.7, C₄₄ = 18.3, C₅₅ = 14.5, C₆₆ = 13.5, C₁₄ = 1.6, C₁₅ = 0.2, C₁₆ = 2.9, C₂₄ = −5.4, C₂₅ = 1.1, C₂₆ = 6.0, C₃₄ = 0.0, C₃₅ = −0.1, C₃₆ = 4.0, C₄₅ = 3.7, C₄₆ = 1.5, C₅₆ = −0.7.", "A polycrystal, by Hill's mean: bulk modulus 38.5 GPa, shear modulus 19.0 GPa, Young's modulus 48.9 GPa, Poisson's ratio 0.29."]}, "run_times": {"this_calculation": ["The learned potential PET-OMat, finite-difference Hessian to precondition DFT's relaxation, 13 runs (80 atoms): 81 s to 1.7 min each on 4 vCPUs (AMD EPYC), summing to 20 min.", "VASP, r²SCAN relaxation in a fixed cell for the elastic constants, 13 runs (80 atoms, 30 k-points): from 32 min (2 steps) to 2.4 h (12 steps) on 32 vCPUs, summing to 20 h.", "Together these used 635 vCPU-hours."]}}